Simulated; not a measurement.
{"material": "amorphous Si₈₆C₁₄ at 2.431 g/cm³", "nominal_atomic_percent": {"C": 14.0, "Si": 86.0}, "how_its_cells_were_made": "Learned potentials (NEPs) cooled 6 melts of about 100 atoms (starting temperature 2800 to 3500 K) at 6.4 to 110 K/ps, at the stated density. Of several coolings of each, the amorphous one of lowest energy was annealed by the learned potential PET-MAD. The amorphous ones were 6 from the NEP fitted to PBEsol. VASP, in r²SCAN+rVV10 without spin, then relaxed each glass's atoms at 0 K. Springs hindered gas molecules from forming while it was hot. The density is an input. So fast a quench leaves far more dangling bonds than a real film has, and the composition may really crystallise or unmix.", "cell": "Number 5 of 6. One cell's values scatter about the glass's.", "atoms_in_the_cell": {"C": 14, "Si": 86}, "structure": {"method": "A learned potential's quench, last relaxed in r²SCAN+rVV10 by our DFT code.", "cubic_cell_side_angstrom": 12.084, "positions_angstrom": {"C": [[9.29, 7.54, 0.38], [1.87, 3.06, 2.85], [9.41, 3.65, 0.54], [10.91, 9.99, 3.34], [0.21, 3.17, 0.2], [11.51, 0.84, 3.24], [9.96, 1.54, 11.09], [11.83, 5.95, 1.25], [11.8, 7.45, 10.48], [10.98, 3.75, 3.14], [12.07, 10.52, 9.7], [0.41, 2.75, 5.7], [12.08, 8.92, 0.62], [2.36, 9.16, 11.22]], "Si": [[9.6, 1.06, 2.92], [9.29, 0.5, 9.69], [2.27, 7.13, 6.38], [9.87, 3.46, 10.79], [6.99, 10.29, 7.68], [7.21, 8.24, 8.96], [10.59, 8.27, 3.75], [4.69, 10.24, 6.86], [4.38, 5.34, 0.46], [2.23, 6.71, 3.95], [5.78, 4.21, 2.05], [5.15, 7.12, 9.43], [5.73, 6.39, 5.77], [7.1, 11.51, 9.72], [5.38, 1.97, 11.13], [1.81, 3.55, 1.05], [2.68, 9.02, 7.74], [2.28, 3.07, 5.89], [7.25, 9.63, 4.07], [6.12, 2.98, 5.68], [10.49, 7.4, 5.89], [5.35, 1.93, 2.57], [2.83, 11.04, 11.36], [8.69, 6.48, 8.36], [1.85, 1.21, 8.55], [0.95, 12.07, 10.27], [9.57, 3.32, 7.23], [2.31, 11.72, 1.53], [0.46, 9.15, 10.88], [8.98, 11.22, 6.49], [8.11, 4.45, 1.63], [0.18, 6.35, 7.13], [11.08, 7.32, 0.2], [1.22, 6.31, 10.51], [2.77, 0.84, 5.12], [11.02, 5.21, 4.33], [1.84, 8.4, 0.84], [4.15, 8.08, 3.16], [10.95, 7.27, 8.83], [2.77, 4.36, 4.01], [10.47, 9.4, 7.26], [12.07, 0.12, 1.56], [9.94, 1.06, 7.55], [8.25, 9.64, 10.55], [8.96, 9.33, 0.62], [5.19, 2.64, 7.81], [3.02, 7.98, 9.89], [11.77, 1.41, 11.75], [0.18, 4.09, 10.58], [6.99, 9.55, 1.74], [5.55, 11.12, 1.1], [2.18, 3.25, 9.67], [1.0, 11.51, 5.96], [8.12, 6.26, 5.98], [11.55, 4.24, 6.34], [8.24, 11.77, 4.31], [6.28, 0.96, 4.53], [10.18, 10.41, 9.43], [5.13, 4.61, 4.27], [11.0, 10.16, 1.5], [4.06, 0.49, 7.98], [3.54, 3.33, 11.62], [9.04, 1.75, 0.68], [8.51, 4.22, 9.09], [0.17, 2.53, 3.76], [0.58, 10.09, 7.85], [11.1, 4.17, 1.31], [3.91, 10.46, 2.74], [7.82, 6.48, 0.53], [5.35, 8.61, 5.14], [4.78, 12.01, 10.17], [8.24, 3.96, 5.51], [12.08, 6.73, 2.97], [4.17, 6.11, 7.46], [9.15, 3.35, 3.46], [6.1, 5.62, 10.98], [2.98, 1.51, 2.83], [0.13, 1.33, 6.92], [4.54, 11.52, 4.87], [6.35, 7.36, 2.25], [3.28, 3.98, 7.78], [6.34, 3.56, 9.68], [1.69, 5.94, 0.74], [6.62, 1.11, 0.79], [11.62, 11.33, 4.2], [8.3, 7.53, 3.91]]}}, "density": {"method": "It's an input.", "g_per_cm3": 2.43}, "pressure": {"method": "The static pressure at that density, in r²SCAN+rVV10 by our DFT code.", "known_error": "It was within 1.5 GPa of VASP's in 19 films. It depends on the quench, and isn't a prediction of a deposited film's stress.", "gpa": -0.9}, "thermal_conductivity": {"method": "Calculated by the harmonic theory of Allen and Feldman, in r²SCAN+rVV10 without spin, by our plane-wave PAW DFT code. That relaxed the cell's atoms again at its volume, to 0.003 eV/Å, and found its force constants by perturbation theory, at 500 eV and the k-point (¼, ¼, ¼). They were interpolated to 4×4×4 wavevectors. The long-ranged forces of the Born charges are left out in this cell, where the filled and empty levels at that k-point, which may be a defect's, lie within 0.5 eV, and the levels there are smeared by 0.05 eV. A mode's diffusivity sums its couplings to the others by the heat flux, and we gave that sum's delta function a Gaussian's standard deviation of 1.2 meV, which is four spacings of the lower half of the modes. The modes have Bose–Einstein statistics, and the structure is frozen at every temperature. Anharmonicity, the long free paths of sound waves, any electrons' heat and a film's interfaces are left out.", "known_error": "It failed its check, and can read far too low. For 17 films of silicon nitride, silicon and carbon at room temperature, it gave a median 0.7 of the measured value, and 0.4 to 1.0 for eight in ten. It told them apart no better than one constant does. Hydrogenated silicon came out at a third of the measured value, and a bulk diamond-like carbon at under a tenth. Three carbon films read 0.8 to 1.5 at room temperature, and 0.4 to 0.9 at 100 K.", "cautions": ["Some of these results are doubtful; see the notes after them."], "at_300_k_w_per_m_k": 0.735, "along_x_y_and_z_at_300_k_w_per_m_k": [0.796, 0.715, 0.694], "by_temperature_w_per_m_k": {"100 K": 0.418, "150 K": 0.565, "200 K": 0.651, "250 K": 0.703, "300 K": 0.735, "400 K": 0.771, "500 K": 0.79, "600 K": 0.8}, "notes_on_the_results": {"cautions": ["In this cell, halving or doubling the Gaussian changes the value at 100 K by 13%."]}}, "run_times": ["r²SCAN+rVV10 relaxation, perturbation theory and Allen–Feldman sums in our DFT code (100 atoms): 693 s on 16 vCPUs (AMD EPYC)."]}